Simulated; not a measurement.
{"formula": "NbRhCu", "space_group": "I4mm", "property": "plasma frequency and Fermi velocity", "method": {"name": "r²SCAN", "program": "The DFT code and BoltzTraP2 26.3.1", "known_error": "In our tests on 28 metals, its plasma frequencies missed the measured ones by 13% in the median and were mostly too high, most of all in the magnets Fe and FeSn, at 1.7 and 2.6 times the measured."}, "notes": ["BoltzTraP2 interpolated the bands from 387 irreducible k-points. The sums over the Fermi surface are at 300 K, without spin–orbit coupling. The plasma frequency is Drude's, unscreened. All electrons are taken to have one mean free path λ, which isn't calculated. Correlations that make electrons heavier are left out."], "values": {"plasma_frequency_eV": 3.59, "rms_fermi_velocity_1e5_m_per_s": 3.03, "resistivity_times_mean_free_path_1e-16_ohm_m2": 12.8, "lowest_plasma_frequency_eV": 3.24, "highest_plasma_frequency_eV": 3.75, "resistivity_times_mean_free_path_along_best_axis_1e-16_ohm_m2": 12.8, "resistivity_times_mean_free_path_along_worst_axis_1e-16_ohm_m2": 12.8}, "structure": {"cell": {"a": 3.274, "c": 8.195}, "sites": [["Nb", "2a", 0, 0, 0], ["Rh", "2a", 0, 0, 0.3409], ["Cu", "2a", 0, 0, 0.6719]], "relaxed_in": "r²SCAN", "starting_structure": "a calculated one from the Alexandria database"}, "ground_state": {"method": "r²SCAN", "program": "dft", "energy_above_hull_meV_per_atom": 52, "magnetic_order": "none"}, "notes_on_the_results": {"notes": ["The plasma frequency is 3.75 eV in the ab plane and 3.24 along c, with a root mean square of 3.59.", "The resistivity times λ is 12.8 × 10⁻¹⁶ Ω m² in the ab plane and 12.8 along c, with a harmonic mean of 12.8."]}, "run_times": {"this_property": ["r²SCAN single point with band energies, 3 runs (3 atoms, 972 k-points): from 7 s (bands at 153 k-points) to 11 s (bands at 387 k-points) on 4 vCPUs (AMD EPYC), summing to 27 s.", "BoltzTraP2, band interpolation and Boltzmann transport, 2 runs (3 atoms, 4 bands): 8 s (153 irreducible k-points) and 8 s (387 irreducible k-points) on 4 vCPUs (AMD EPYC).", "Together these used 2.9 vCPU-minutes."]}}